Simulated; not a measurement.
{"formula": "NiAuZn", "space_group": "Cm", "property": "Bader charges", "method": {"name": "r²SCAN, with Bader's analysis of the density", "program": "our DFT code", "known_error": "In our tests on over 100 crystals, our DFT code's and VASP's mean charges of an element differed by 0.01 e in the median, and by about 0.3 e at most, in perchlorates, where our DFT code's match a calculation with all the electrons."}, "notes": ["A Bader charge is not an oxidation state: in a salt it's usually smaller, and in an alloy it also counts how the atoms share the space.", "Our own script averages the atoms' charges, and gives any maximum of the density on a bond between two like atoms of a non-metal or metalloid to those atoms.", "Electrons between the atoms, as in an electride, count as an atom's unless the density has a maximum there.", "The values leave out spin–orbit coupling."], "structure": {"cell": {"a": 8.371, "b": 3.793, "c": 5.416, "beta": 106.01}, "sites": [["Ni", "2a", 0, 0, 0], ["Ni", "2a", 0.3466, 0, 0.6953], ["Au", "2a", 0.0132, 0, 0.527], ["Au", "2a", 0.6775, 0, 0.3105], ["Zn", "2a", 0.3471, 0, 0.1542], ["Zn", "2a", 0.6809, 0, 0.8286]], "relaxed_in": "r²SCAN", "starting_structure": "a calculated one from the Alexandria database"}, "values": {"mean_charges_e": {"Ni": 0.03, "Au": -0.5, "Zn": 0.47}, "mean_basin_volumes_Å3": {"Ni": 12.0, "Au": 18.1, "Zn": 11.2}}, "ground_state": {"method": "r²SCAN", "program": "our DFT code", "energy_above_hull_meV_per_atom": 50, "magnetic_order": "none"}, "run_times": {"this_property": ["Our DFT code, r²SCAN single point with Bader charges (6 atoms, 1,323 k-points): 21 s on 16 vCPUs (Intel Xeon)."]}}